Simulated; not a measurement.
{"formula": "NiPdAuSn", "space_group": "F-43m", "property": "optical response and colour of a metal", "method": {"name": "r²SCAN", "program": "dft", "known_error": "In our tests on 21 metals, its reflectance near 633 nm missed the measured one by 4 percentage points in the median, but by 19 to 28 in copper, TiN and AuAl₂, and in an earlier test by 38 in VN."}, "notes": ["The spectrum is that of independent particles, without local fields or spin–orbit coupling. The free electrons' damping isn't calculated, but taken as 0.1 eV. The transitions between bands are smeared by 0.1 eV, and their lifetimes, which would smooth peaks and dips, are left out.", "A reflectance is a flat surface's at normal incidence, and the colour is that of its mirror reflection in daylight. They and ε are means over polarisations. The film is free-standing and has that mean ε, and the sunlight is AM1.5G. The sphere is far smaller than the wavelength, and a value for a range is a mean over photon energy.", "r²SCAN puts the filled d bands of Au too high, so any transitions from them begin too low, in a true metal by some tenths of an eV.", "The lowest plasmon is taken as the first energy at which ε₁ rises through zero with an ε₂ under 2, or under 5 if that zero is sharp. The strongest peak of energy loss can lie far higher. Over 8 eV ε₁ often grazes zero, so the plasmon can be many eV wide, and another zero could have counted. Its energy hasn't been tested against measurement."], "values": {"unscreened_plasma_energy_of_free_electrons_eV": 7.19, "lowest_plasmon_eV": 12.35, "interband_onset_eV": null, "reflectance_percent": {"450 nm": 48, "550 nm": 50, "633 nm": 48, "650 nm": 48}, "permittivity_at_633_nm": {"ε1": -1.0, "ε2": 13}, "interband_ε2": {"0.5 eV": 11, "0.75 eV": 3.3, "1 eV": 3.7, "1.25 eV": 10, "1.5 eV": 10, "2 eV": 12, "3 eV": 9.8, "5 eV": 6.9}, "plasmonic_quality_−ε1/ε2_at_633_nm": 0.08, "colour_CIELAB": {"L*": 76, "a*": -1, "b*": 1, "C*": 2}, "sunlight_absorbed_by_an_opaque_piece_percent": 36, "daylight_through_a_10_nm_film_percent": 33, "absorption_of_a_small_sphere_in_water_um2_per_um3": {"400 to 700 nm": 22, "700 to 1350 nm": 7.6}, "mean_interband_ε2_from_800_to_2500_nm": 6.9}, "structure": {"cell": {"a": 6.315}, "sites": [["Ni", "4a", 0, 0, 0], ["Pd", "4b", 0.5, 0.5, 0.5], ["Au", "4c", 0.25, 0.25, 0.25], ["Sn", "4d", 0.75, 0.75, 0.75]], "relaxed_in": "r²SCAN", "starting_structure": "a calculated one from the Open Quantum Materials Database"}, "ground_state": {"method": "r²SCAN", "program": "dft", "energy_above_hull_meV_per_atom": 96, "magnetic_order": "none"}, "notes_on_the_results": {"notes": ["The mean ε₁ first rises through zero at 3.49 eV, but with an ε₂ of 6.5 that is too damped to count as a plasmon. The lowest zero that is sharp, or has little loss, is the plasmon at 12.35 eV.", "Up to 8 eV, the mean ε₂ of the transitions between bands has local peaks of 13 at 2.2 eV and 11 at 4.4 eV. It is already over 1 at 0.3 eV, the lowest energy that is looked at, so no onset is given. A clear window, in which it stays under 1 just above the plasmon, is looked for only where the plasmon lies under 5 eV.", "Between 0.5 and 5 eV, a small sphere of it in water absorbs with its most prominent peak at 3.40 eV, where its cross-section for each volume is 45 μm² per μm³ and ε is −0.65 + 6.9i. By 5 eV that cross-section has risen further, to 57. The sphere's plasmon needs ε₁ near −3.5 and a small ε₂."]}, "run_times": {"this_property": ["r²SCAN single point with independent-particle optics (4 atoms, 1,024 k-points, 66 bands, k·p interpolation between the k-points): 43 s on 4 vCPUs (Intel Xeon)."]}}